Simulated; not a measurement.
{"formula": "La3Cr2AmV2O12", "space_group": "P2", "property": "refractive index and optical absorption", "method": {"name": "r²SCAN+U by independent particles, moved to HSE06's gap, without excitons, local fields, phonons or spin–orbit coupling", "program": "dft", "known_error": "We have no test on magnets, and in our tests on 54 other crystals with direct gaps over 1.2 eV, it missed the refractive index measured below the gap by 3% on average."}, "notes": ["Spin–orbit coupling, which is left out, splits a partly filled f shell, and may change the gap and this spectrum markedly.", "HSE06 can hold up moments and open a false gap in a compound that is really a metal, as many with one d electron or a mixed valence are.", "The onsets share the error of HSE06's gap. We have no test on such magnets, and in our tests on four magnetic dioxides of actinides HSE06 missed the measured gap by 0.3 eV on average.", "The remaining notes are on the crystal's structure and ground state.", "Nearly all the compounds of Am from which the hull is built are copies of like elements' compounds, so a missing competing phase is likelier than usual.", "A partly filled 5f shell has several states in r²SCAN, and a calculation can end in one that is up to 0.1 eV per atom above the lowest, with another gap and another ranking of the magnetic orders. An order of the 5f electrons can distort a crystal far more here than it really does: in our tests it strained a cubic one by 3.5%. In our tests against measurement, r²SCAN bound trivalent americium too weakly, by about 0.8 eV for each Am atom, and tetravalent by 0.4. So it can make americium divalent where it really isn't.", "The ground state's moments on americium are the spins alone, without the orbital moments that spin–orbit coupling brings. In trivalent americium, the usual kind, the orbital moment cancels the spin, so americium may really have no moment.", "r²SCAN puts the filled 5f levels of americium too high and the empty ones too low, so the real gap may be much wider than r²SCAN's, as it was by 1.5 to 2 eV in our tests of three dioxides.", "r²SCAN+U can choose the wrong magnetic order, or give one to a crystal that really has none."], "caution": "The crystal's structure or ground state is in some doubt; see the notes after the results.", "structure": {"cell": {"a": 3.941, "b": 7.788, "c": 7.687, "beta": 90.01}, "sites": [["La", "1a", 0, 0, 0], ["La", "1a", 0, 0.4935, 0], ["La", "1b", 0, 0.9938, 0.5], ["Cr", "2e", 0.4984, 0.2441, 0.7481], ["Am", "1b", 0, 0.4857, 0.5], ["V", "2e", 0.4985, 0.7415, 0.7478], ["O", "1c", 0.5, 0.2961, 0], ["O", "1c", 0.5, 0.6937, 0], ["O", "1d", 0.5, 0.1888, 0.5], ["O", "1d", 0.5, 0.795, 0.5], ["O", "2e", 0.001, 0.741, 0.2502], ["O", "2e", 0.0015, 0.246, 0.2517], ["O", "2e", 0.4945, 0.4899, 0.6919], ["O", "2e", 0.4997, 0.9966, 0.1999]], "relaxed_in": "r²SCAN+U (U = 1 eV on Cr and 1 eV on V)", "starting_structure": "a guess, made by putting other elements into another crystal's structure, with its cell estimated from like compounds, by learned potentials and a fit to DFT's volumes"}, "values": {"refractive_index_at_long_wavelengths": 2.31, "electronic_permittivity": 5.32, "refractive_index_at_589_nm": 2.37, "refractive_index_at_589_nm_by_polarisation": {"at 20° from c": 2.12, "along b": 2.55, "at 20° from a": 2.75}, "birefringence_at_long_wavelengths": 0.122, "birefringence_at_589_nm": 0.629, "abbe_number": null, "onset_of_direct_absorption_at_1_per_μm_eV": 1.99, "onset_above_band_gap_eV": 0.04, "onset_of_direct_absorption_at_10_per_μm_eV": 2.02, "direct_absorption_at_589_nm_per_μm": 19, "efficiency_of_an_ideal_solar_cell_0.5_μm_thick_by_direct_absorption_percent": 17.4}, "ground_state": {"method": "r²SCAN+U", "program": "dft", "energy_above_hull_meV_per_atom": 31, "magnetic_order": "antiferromagnetic"}, "notes_on_the_results": {"notes": ["Every transition is moved up by 1.54 eV, which makes the least direct gap 1.99 eV, as in HSE06. The band gap in HSE06 is 1.95 eV, and without phonons nothing is absorbed between the two.", "The transition across r²SCAN+U's least direct gap is forbidden or nearly so: its Kane energy 2|p|²/m is under 0.01 eV. No transition at that point up to 3.0 eV higher has a mean Kane energy of 1 eV. But absorption is strong just above that gap, so the transition across the least direct gap doesn't describe the edge.", "The polarisations' onsets lie close together: their spread, from where one reaches 1 per μm to where all do, is 0.04 eV.", "Up to 9 eV, the mean ε₂, smoothed by 0.1 eV, has peaks of 2.7 at 2.1 eV, 1.3 at 3.0 eV and 6.6 at 7.6 eV.", "Light of 589 nm lies above the direct gap, so the index there is the real part of a complex one, which we haven't tested and which can change fast with the wavelength. The mean index doesn't rise from 656 nm to 486, where it is 2.61 and 2.25, so it has no Abbe number.", "Sunlight (AM1.5G) offers 15.6 mA/cm² above the band gap of 1.95 eV, of which a film 500 nm thick on a mirror, with no reflection at its front, absorbs 11.5. With only the radiative loss of a perfect absorber with that gap, a film's efficiency would be 17.4%. That is as uncertain as the absorption near the edge.", "The shift exceeds the gap that it corrects, so the strength of the absorption near the edge is uncertain. Where that absorption is strong, the index is uncertain too, even at long wavelengths. In a magnet one shift for all transitions is crude, and those within an ion's own shell, which colour many such crystals, are missing. With Am, spin–orbit coupling could lower the edge by anything from almost nothing to about 1.2 eV, and no value from this spectrum is corrected for that. If p, d or f levels of Am form a band edge, spin–orbit coupling mixes them, which can brighten a weak or forbidden transition, though not one that parity forbids. r²SCAN+U misplaces the f levels of La and Am, so the transitions from or to them are unreliable.", "The remaining notes are on the crystal's structure and ground state.", "The crystal's structure is within 0.1 Å of space group Pmm2.", "The crystal's relaxation began in space group Pmm2 with 20 atoms in the primitive cell, and didn't keep that symmetry.", "The ground state's band edges weren't searched for again with spin–orbit coupling, so its gap with that may be too wide."]}, "run_times": {"this_property": ["HSE06 single point with band energies, 2 runs (40 atoms, 3×3×3 k-mesh, bands at 9 k-points, spin-polarised): 32 to 42 min each on 32 vCPUs (Intel Xeon).", "PBEsol+U single point, 2 runs (40 atoms, 8 k-points, spin-polarised): 54 s to 4.1 min each on 4 vCPUs (Intel Xeon).", "PBEsol+U single point (40 atoms, 8 k-points, spin-polarised): 1.9 min on 16 vCPUs (Intel Xeon).", "PBEsol+U search for the lowest filling of the orbitals (40 atoms, 8 k-points, spin-polarised, light settings): 2.0 min on 16 vCPUs (Intel Xeon).", "r²SCAN+U single point with independent-particle optics, 2 runs (40 atoms, 96 k-points, spin-polarised): 7.0 min (1 k-point for the optics, 181 empty bands) and 2.4 h (243 empty bands, k·p interpolation between the k-points) on 16 vCPUs (Intel Xeon).", "Together these used 81 vCPU-hours."]}}